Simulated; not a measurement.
{"formula": "Sr3Zn6Sn5", "space_group": "Pmmn", "property": "relaxed structure and formation energy", "method": {"name": "r²SCAN", "program": "dft", "known_error": "On alloys and other crystals with few anions or none in our tests, it missed measured formation enthalpies by 0.05 eV per atom and volumes by 1.5% on average. Its competing phases and elements may have used any of our builds. Put on one zero, their energies agreed within 0.13 meV per atom in nine of ten, but about one magnetic run in fifty ended in another state."}, "notes": ["The values with spin–orbit coupling rest on a further run, with no atom moved. All the others leave it out.", "The hull is built from a list of measured and predicted phases of these elements, in the same method. Most of those were relaxed by a learned potential and then loosely by DFT, which in a few left the potential's cell as it was.", "The states at the Fermi level are averaged over about 0.1 eV.", "A label such as Sr1 counts that element's sites, in the structure's order.", "The formation energy is relative to fcc Sr (ferromagnetic in r²SCAN, unlike the real metal; the moments lower that metal by about 8 meV per Sr atom), hcp Zn and grey Sn.", "Our list of phases has no other structure of this formula, so none was compared.", "r²SCAN puts grey tin, the reference for Sn, about 0.1 eV per atom too far below white tin, the metal (against the real difference in Mehl et al., arXiv:2010.07168). So a metal's formation energy can be about 0.1 eV too high for each Sn atom, as our fit to measured intermetallics also finds, with a wide scatter. That changes its energy above the hull only where elemental Sn is a competing phase."], "caution": "Some of these results are doubtful; see the notes after them.", "values": {"formation_energy_eV_per_atom": -0.375, "energy_above_hull_meV_per_atom": 54, "cohesive_energy_eV_per_atom": 2.55, "band_gap_eV": 0.0, "states_at_fermi_level_per_eV_per_atom": 0.35, "unenhanced_sommerfeld_coefficient_mJ_per_K2_per_mol_of_atoms": 0.82, "density_g_per_cm3": 6.08, "volume_Å3_per_atom": 24.35, "magnetic_order": "none", "formation_energy_with_spin_orbit_eV_per_atom": -0.375, "band_gap_with_spin_orbit_eV": 0.0, "states_at_fermi_level_with_spin_orbit_per_eV_per_atom": 0.35, "dimensions_of_bonding": 3, "is_polar": false, "nearest_neighbours_Å": {"Zn–Zn": 2.61, "Zn–Sn": 2.69, "Sr–Sn": 3.38}, "neighbours": {"Sr1": "6 Sn (4 at 3.39 and 2 at 3.62 Å) and 10 Zn at 3.51 to 3.57 Å", "Sr2": "6 Sn (2 at 3.38, 2 at 3.40 and 2 at 3.50 Å) and 7 Zn at 3.42 to 3.71 Å [1 more Sn at 3.96 Å]", "Zn1": "4 Sn (2 at 2.75 and 2 at 2.77 Å), 4 Zn at 3.11 Å and 4 Sr (2 at 3.54 and 2 at 3.67 Å)", "Zn2": "2 Zn at 2.61 Å (120° apart), 4 Sn at 2.92 Å and 4 Sr (2 at 3.57 and 2 at 3.71 Å)", "Zn3": "4 Sn (1 at 2.71, 2 at 2.73 and 1 at 2.75 Å), 4 Zn (2 at 3.11 and 2 at 3.22 Å) and 4 Sr (1 at 3.52, 2 at 3.68 and 1 at 3.70 Å)", "Zn4": "1 Zn at 2.61 Å, 4 Sn (1 at 2.69, 2 at 2.78 and 1 at 2.84 Å) and 4 Sr (2 at 3.42 and 2 at 3.51 Å)", "Sn1": "4 Zn (2 at 2.71 and 2 at 2.77 Å) and 4 Sr at 3.38 Å", "Sn2": "5 Zn (2 at 2.78, 1 at 2.84 and 2 at 2.92 Å) and 3 Sr (2 at 3.50 and 1 at 3.62 Å) [1 more Sr at 3.96 Å]", "Sn3": "5 Zn (1 at 2.69, 2 at 2.73 and 2 at 2.75 Å) and 4 Sr (2 at 3.39 and 2 at 3.40 Å)"}, "shortest_distances_of_other_pairs_Å": {"Sn–Sn": 3.69}, "lowest_mixture_of_other_formulas": [{"formula": "SrSn2", "space_group": "P6_3mc", "share_of_atoms": 0.528, "formation_energy_eV_per_atom": -0.604, "structure_is_by_analogy": true}, {"formula": "Sr4Zn51", "space_group": "R-3", "share_of_atoms": 0.457, "formation_energy_eV_per_atom": -0.219, "structure_is_from": "the Materials Project"}, {"formula": "SrZnSn", "space_group": "P6_3/mmc", "share_of_atoms": 0.015, "formation_energy_eV_per_atom": -0.62, "structure_is_from": "the Materials Project"}], "energy_above_that_mixture_meV_per_atom": 54}, "structure": {"origin_choice": 2, "cell": {"a": 4.456, "b": 13.315, "c": 11.489}, "sites": [["Sr", "2a", 0.25, 0.25, 0.2427], ["Sr", "4e", 0.25, 0.5856, 0.2536], ["Zn", "2b", 0.25, 0.75, -0.0028], ["Zn", "2b", 0.25, 0.75, 0.5142], ["Zn", "4e", 0.25, 0.0873, 1.0013], ["Zn", "4e", 0.25, 0.5796, 0.6272], ["Sn", "2a", 0.25, 0.25, 0.8593], ["Sn", "4e", 0.25, 0.1098, 0.513], ["Sn", "4e", 0.25, 0.58, 0.8612]], "relaxed_in": "r²SCAN", "before_relaxation": {"source": "a calculated one from the Alexandria database", "space_group": "Pmmn", "origin_choice": 2, "cell": {"a": 4.561, "b": 13.542, "c": 11.127}, "sites": [["Sr", "2a", 0.25, 0.25, 0.2452], ["Sr", "4e", 0.25, 0.5729, 0.2474], ["Zn", "2b", 0.25, 0.75, 0.0221], ["Zn", "2b", 0.25, 0.75, 0.4892], ["Zn", "4e", 0.25, 0.0987, 0.9887], ["Zn", "4e", 0.25, 0.5846, 0.6259], ["Sn", "2a", 0.25, 0.25, 0.8169], ["Sn", "4e", 0.25, 0.1084, 0.5179], ["Sn", "4e", 0.25, 0.5857, 0.8716]]}}, "notes_on_the_results": {"notes": ["DFT reaches this structure both by itself and after a learned potential has taken the relaxation's first steps. No distortion of lower symmetry was looked for, except any that an order of spins or orbitals brings, so the crystal may be unstable against one.", "The crystal's relaxation moved far from the starting structure.", "No lower state came from starting with parallel spins."]}, "run_times": {"relaxation_and_ground_state": ["The learned potential PET-MAD, first guess at the structure, which DFT may not use (28 atoms): 18 s on 4 vCPUs (Intel Xeon).", "r²SCAN single point, 2 runs (28 atoms, 12 k-points, spin-polarised): 77 to 92 s each on 4 vCPUs (Intel Xeon).", "r²SCAN single point, 4 runs (28 atoms): from 17 s (60 k-points, light settings) to 65 s (60 k-points, spin-polarised, light settings) on 16 vCPUs (Intel Xeon), summing to 2.9 min.", "r²SCAN relaxation, 2 runs (28 atoms, 6 steps): 19 s (20 k-points) and 53 s (72 k-points) on 16 vCPUs (Intel Xeon).", "r²SCAN single point with band energies (28 atoms, 84 k-points, bands at 85 k-points): 58 s on 16 vCPUs (Intel Xeon).", "r²SCAN single point with density of states (28 atoms, 32 k-points, 256-point k-mesh for the density of states): 48 s on 16 vCPUs (Intel Xeon).", "r²SCAN+SOC single point with density of states (28 atoms, 32 k-points, 256-point k-mesh for the density of states): 1.9 min on 16 vCPUs (Intel Xeon).", "Together these used 2.3 vCPU-hours."]}}